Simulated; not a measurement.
{"formula": "LaNiSb3", "space_group": "Pbcm", "property": "orbital make-up of the electronic states", "method": {"name": "r²SCAN, with Löwdin's projections of the states", "program": "our DFT code", "known_error": "In our tests on 61 crystals, our DFT code and VASP agreed within 0.05 eV on a centre and 1 point on a share nine times in ten, but another choice of orbitals often changes a share by 10 to 60% of itself, and typically moves a centre by 0.1 eV, or by 0.3 for an early metal's d and 0.7 for a metal's p."}, "notes": ["Our DFT code projects the states on free atoms' orbitals, made orthogonal by Löwdin's method, and our own script averages over energy, so counts and shares are approximate.", "A shell's centre is the mean energy of the middle 80% of its filled states, over all its element's atoms, and its marks are the means around their 10% and 90% points. Its count includes its share of the bonds, so a formally empty shell has one too.", "Energies are from the Fermi level, and states are counted down to −12 eV, or −17 for La 5d, Sb 5s and Sb 5p. A shell may have gaps between its marks, so its centre is a mean and needn't be a level. Weight in a distant band can pull a mark far out, and the centre too.", "Densities of states are of both spins, and are converged to about 5%, except beside narrow peaks and in dips. Those at the Fermi level are averaged over about 0.1 eV, so beside a steep edge they take in its tail.", "The rest of the states lies in shells that aren't named, such as most elements' outer s, or in no orbital, as between the atoms. Most metals' empty p shells aren't projected on, so their neighbours' counts and shares take in part of that weight.", "The d shell of La is wide enough to take in part of the neighbours' states, so its weight in the filled states and at the Fermi level can be too high.", "The f shell of La is empty in the free atom, so its count is mixed in from other states, and its weight in the filled states and at the Fermi level depends much on the projection.", "These states are calculated without spin–orbit coupling, which would split Sb 5p."], "structure": {"cell": {"a": 13.03, "b": 6.251, "c": 12.271}, "sites": [["La", "4c", 0.2009, 0.25, 0], ["La", "4d", 0.1968, 0.7223, 0.25], ["Ni", "8e", 0.4068, 0.5472, 0.6351], ["Sb", "4c", 0.4735, 0.25, 0], ["Sb", "4c", 0.7158, 0.25, 0], ["Sb", "4d", 0.2909, 0.2212, 0.25], ["Sb", "4d", 0.445, 0.5959, 0.25], ["Sb", "8e", 0.0027, 0.5135, 0.6239]], "relaxed_in": "r²SCAN", "starting_structure": "a measured one from the Crystallography Open Database"}, "values": {"filled_shells": {"La 5d": {"electrons_per_atom": 2.2, "centre_eV": -2.71, "lower_mark_eV": null, "upper_mark_eV": -0.7}, "La 4f": {"electrons_per_atom": 0.2, "centre_eV": -1.57, "lower_mark_eV": -5.0, "upper_mark_eV": -0.2}, "Ni 3d": {"electrons_per_atom": 8.9, "centre_eV": -2.16, "lower_mark_eV": -3.5, "upper_mark_eV": -1.0}, "Sb 5s": {"electrons_per_atom": 1.7, "centre_eV": -9.41, "lower_mark_eV": -11.4, "upper_mark_eV": -5.1}, "Sb 5p": {"electrons_per_atom": 3.4, "centre_eV": -3.03, "lower_mark_eV": -6.3, "upper_mark_eV": -1.0}}, "states_at_the_fermi_level_per_eV_per_atom": 0.27, "mean_states_per_eV_per_atom_in_ranges_from_the_fermi_level": {"−1.5 to 0 eV": 0.61, "−0.3 to 0 eV": 0.41, "0 to 0.3 eV": 0.26, "0 to 1.5 eV": 0.47}, "shares_at_the_fermi_level_percent": {"Sb 5p": 49, "Ni 3d": 23, "La 5d": 13, "Sb 5s": 7, "La 4f": 5, "the rest": 4}, "states_at_the_fermi_level_per_eV_per_atom_of_its_element": {"La 5d": 0.17, "La 4f": 0.064, "Ni 3d": 0.31, "Sb 5s": 0.032, "Sb 5p": 0.22}}, "ground_state": {"method": "r²SCAN", "program": "our DFT code", "energy_above_hull_meV_per_atom": 8, "magnetic_order": "none"}, "notes_on_the_results": {"notes": ["Part of La 5d lies far down, among the s bands, which pull its lower mark down to −8.4 eV, so that isn't given as a value.", "Within 1.5 eV of the Fermi level the density of states, per eV and atom and averaged over about 0.1 eV, is highest (1.08) at the lower end of that range. Within 1.5 eV of the Fermi level it is lowest (0.25) at +0.10 eV."]}, "run_times": {"this_property": ["Our DFT code, r²SCAN single point with density of states (40 atoms, 54 k-points, 330-point k-mesh for the density of states): 5.6 min on 16 vCPUs (AMD EPYC)."]}}